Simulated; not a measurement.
{"formula": "C21H19N3O4", "space_group": "P1", "property": "Bader charges", "method": {"name": "r²SCAN+rVV10, with Bader's analysis of the density", "program": "our DFT code", "known_error": "In our tests on over 100 crystals, our DFT code's and VASP's mean charges of an element differed by 0.01 e in the median, and by about 0.3 e at most, in perchlorates, where our DFT code's match a calculation with all the electrons."}, "notes": ["Sites are numbered by element in the order of the structure's list, and are given only where an element's atoms differ by 0.05 e or more.", "A Bader charge is not an oxidation state: in a salt it's usually smaller, and in an alloy it also counts how the atoms share the space.", "Our own script averages the atoms' charges, and gives any maximum of the density on a bond between two like atoms of a non-metal or metalloid to those atoms.", "The remaining notes are on the crystal's structure and ground state.", "In a crystal of molecules, the gap in r²SCAN+rVV10 was typically 35 to 45% narrower than by G₀W₀ in our tests."], "structure": {"cell": {"a": 5.069, "b": 8.115, "c": 11.326, "alpha": 71.83, "beta": 87.27, "gamma": 76.86}, "sites": [["C", "1a", 0, 0, 0], ["C", "1a", -0.0132, 0.1795, 0.2951], ["C", "1a", 0.0387, 0.8182, 0.0614], ["C", "1a", 0.0246, -0.0023, 0.3522], ["C", "1a", 0.1749, 0.2475, 0.2112], ["C", "1a", 0.2486, 0.8843, 0.3237], ["C", "1a", 0.3257, 0.5003, 0.8358], ["C", "1a", 0.3404, 0.975, 0.7223], ["C", "1a", 0.4087, 0.1324, 0.1894], ["C", "1a", 0.4449, 0.9499, 0.2452], ["C", "1a", 0.4616, 0.5937, 0.4471], ["C", "1a", 0.5028, 0.4115, 0.4662], ["C", "1a", 0.6217, 0.6549, 0.5128], ["C", "1a", 0.6423, 0.9876, 0.8723], ["C", "1a", 0.6735, 0.8072, 0.9355], ["C", "1a", 0.7098, 0.2989, 0.5481], ["C", "1a", 0.8047, 0.0846, 0.9061], ["C", "1a", 0.8222, 0.5301, 0.5924], ["C", "1a", 0.8719, 0.7229, 0.0296], ["C", "1a", 0.885, 0.5317, 0.0962], ["C", "1a", 0.99, 0.5939, 0.6676], ["H", "1a", 0.1261, 0.0759, 0.0251], ["H", "1a", 0.1916, 0.7534, 0.1348], ["H", "1a", 0.1877, 0.3377, 0.7467], ["H", "1a", 0.2108, 0.613, 0.863], ["H", "1a", 0.1967, 0.9109, 0.784], ["H", "1a", 0.2314, 0.0698, 0.6396], ["H", "1a", 0.2986, 0.4814, 0.1218], ["H", "1a", 0.3766, 0.3841, 0.9179], ["H", "1a", 0.3755, 0.3609, 0.4181], ["H", "1a", 0.5138, 0.5335, 0.7943], ["H", "1a", 0.4997, 0.8763, 0.698], ["H", "1a", 0.5599, 0.1854, 0.1277], ["H", "1a", 0.5474, 0.7294, 0.9135], ["H", "1a", 0.6221, 0.8599, 0.2251], ["H", "1a", 0.5902, 0.794, 0.5052], ["H", "1a", 0.7498, 0.156, 0.5649], ["H", "1a", 0.7813, 0.2243, 0.855], ["H", "1a", 0.8098, 0.2692, 0.3141], ["H", "1a", 0.8822, 0.9424, 0.4183], ["O", "1a", 0.2588, 0.7024, 0.3671], ["O", "1a", 0.4596, 0.0785, 0.7779], ["O", "1a", 0.6823, 0.469, 0.1027], ["O", "1a", 0.9604, 0.7537, 0.6551], ["N", "1a", 0.13, 0.4316, 0.1477], ["N", "1a", 0.1617, 0.4635, 0.7506], ["N", "1a", 0.87, 0.3551, 0.61]], "relaxed_in": "r²SCAN+rVV10", "starting_structure": "a measured one from the Crystallography Open Database"}, "values": {"mean_charges_e": {"C": 0.31, "H": 0.11, "O": -1.21, "N": -1.31}, "charges_of_unlike_sites_e": {"C1": -0.02, "C2": 0.0, "C3": -0.05, "C4": 0.0, "C5": 0.37, "C6": 0.42, "C7": 0.37, "C8": 0.42, "C9": -0.02, "C10": -0.01, "C11": 0.51, "C12": -0.01, "C13": 0.0, "C14": 0.54, "C15": -0.01, "C16": 0.59, "C17": -0.02, "C18": 0.56, "C19": -0.04, "C20": 1.49, "C21": 1.54, "H1": 0.06, "H2": 0.07, "H3": 0.49, "H4": 0.05, "H5": 0.05, "H6": 0.06, "H7": 0.5, "H8": 0.04, "H9": 0.08, "H10": 0.03, "H11": 0.06, "H12": 0.1, "H13": 0.08, "H14": 0.08, "H15": 0.1, "H16": 0.08, "H17": 0.08, "H18": 0.08, "H19": 0.09, "O1": -1.19, "O2": -1.17, "O3": -1.25, "O4": -1.24}, "mean_basin_volumes_Å3": {"C": 9.6, "H": 5.9, "O": 16.1, "N": 14.5}}, "ground_state": {"method": "r²SCAN+rVV10", "program": "our DFT code", "energy_above_hull_meV_per_atom": 208, "magnetic_order": "none"}, "notes_on_the_results": {"notes": ["The basins leave out 2% of the cell, where the density is under 0.001 electrons per bohr³."]}, "run_times": {"this_property": ["Our DFT code, r²SCAN+rVV10 single point with Bader charges (47 atoms, 120 k-points): 44 s on 16 vCPUs (Intel Xeon)."]}}